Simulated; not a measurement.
{"film": "amorphous InGaZnO₄", "defect": "one added H", "method": "Plane-wave PAW DFT in VASP 6.6.1, with the potentials In_d, Ga_d_GW, Zn, O and H, at 450 eV, in a periodic amorphous cell of about 72 metal atoms, made self-consistent at the one k-point (¼, ¼, ¼). Each run begins with a rough one in PBEsol, which in a charged cell gives a BRMIX warning, as it starts from neutral atoms. Every run is a single point at a structure that r²SCAN relaxed in our DFT code, in a cell that a learned potential had quenched. A defect's structure is a minimum from a search about one site. It needn't be the lowest there, nor its charge the stable one. The cell has one defect for about 100 O, and a uniform background cancels any charge. Its O are matched to the perfect film's by the least movement, which also names any vacant site, and a distance from the defect is from the nearest of that site and its H. r²SCAN and LAK are meta-GGAs, and HSE06 is a screened hybrid. A quadrupole coupling, as NMR sees it, is C_Q = eQV_zz/h, where V_zz is the largest principal value in size of the electric field gradient at the nucleus, with the atoms at rest and no spin. η is that tensor's asymmetry, from 0 to 1, and near 1 the sign of C_Q means little. Q is 2.85783 for ²H, −25.58 for ¹⁷O, 772 for ¹¹⁵In, 107 for ⁷¹Ga and 122 for ⁶⁷Zn, in mb (Pyykkö, Mol. Phys. 116, 1328, 2018), the last good to 8%. The cores are frozen, so their polarisation is left out. The atoms described are any H, any hydroxyl's O, the nearest metal to any H on metal and, where electrons are trapped, the nearby metal or pair of metals whose spheres gain most s electrons in r²SCAN. Beside an H, those must also match the metals that hold the electrons in our DFT code. If that leaves no O or no metal, the most changed one is added, which is that within 4 Å whose 1s level the defect moves most, up or down. In, Ga and Zn count as bonded to O within 2.65, 2.35 and 2.5 Å, and to H within 2.45, 2.2 and 2.25, and H to O within 1.3.", "film's_making": "The film is modelled by 8 cubic, periodic and stoichiometric cells of 168 atoms, with no surface and no hydrogen of their own. A learned potential cooled each from a melt, at 10 K/ps from 1,900 to 700 K, at no pressure. r²SCAN relaxed the cells to zero pressure, though a cube keeps a shear stress of about 1 GPa, and aged them: it put a vacancy (neutral, and +2) or a proton at each O, or a hydride beside each metal atom, relaxed, undid that and relaxed again, and kept any form that was over 0.04 eV lower with no O–O or metal–metal bond. A wider search can still find lower ones. A sputtered or ALD film isn't made so, and its structure may differ.", "known_errors": "Against PySCF's r²SCAN with all electrons in 11 small molecules, the gradients at In, Ga and Zn were on average 10 to 12% too small with the usual potentials, and 2 to 4% with semicore ones, which free the next s and p shells. With either they were about 4% too small at O, and 3% too large at H. In four cells of amorphous InGaZnO₄, semicore potentials raised In's by 10%, Ga's by 9% and Zn's by 4%. No value here is corrected for that. In five defects' cells with the usual potentials, a cutoff of 600 eV or four k-points moved an element's in r²SCAN by under 1% on average. No larger cell was tried, and no second code has repeated a film.", "lab_check": "Against seven measured couplings of Zn, Ga and O in crystalline oxides and hydroxides, r²SCAN's median miss was 20%, which misses our bar of 15%, LAK's 20% and HSE06's 18%. r²SCAN's were 20 to 26% too small at three Ga, 43% at the one Zn, and up to 17% too large at three O. With semicore potentials, which we tried afterwards, its median miss was 18%. We found none at In or H, or in a film.", "series": "Quadrupole couplings: added H atoms in amorphous InGaZnO₄", "cell": {"name": "cell 1, site 157", "atoms_with_no_defect": "In24 Ga24 Zn24 O96", "side_Å": 12.93, "film's_density_g/cm³": 5.84}, "charge": "−1", "hydrogen_is": "a hydroxyl", "atoms_within_4_Å_of_the_defect_or_described_below,_by_their_numbers_in_this_cell,_xyz_in_Å": "H 168: 0.00 0.00 0.00; O 136: 0.47 0.84 -0.08; Zn 64: 0.33 0.96 -2.04; O 148: -0.15 -0.04 2.31; O 82: 0.16 -2.09 -1.11; Zn 54: -0.15 1.94 1.54; Ga 44: 1.68 -0.58 1.84; O 99: -2.40 -0.90 0.22; Zn 67: 1.90 -1.82 -0.15; Ga 26: -1.66 -1.01 1.88; O 157: -1.43 1.81 -1.89; Zn 58: -3.02 0.94 0.03; O 138: -2.10 2.40 0.92; O 95: 0.72 -0.53 -3.24; Ga 38: -0.41 -1.95 -2.87; In 18: -0.53 -3.54 0.18; O 100: 2.50 1.01 2.37; O 80: -1.11 -2.75 2.08; O 146: 1.52 2.46 -2.32; O 124: 0.42 3.64 0.68; Zn 62: -1.36 3.41 -0.76; Zn 60: 1.87 3.28 -0.56", "about_this_form": ["A wider search in r²SCAN has since found a lower form at this site and charge.", "Its H is bonded as at charge +1, and metals nearby trap the two further electrons. Except in Ga-rich films with no In, such forms nearly always lie over their site's form at +1 in HSE06, even with the Fermi level at the conduction edge."], "nuclei": [{"nucleus": "²H of atom 168", "is": "a hydroxyl's H", "neighbours_(and_how_many_O_each_metal_has)": "nearest O at 0.965 and 2.32 Å; its O has Zn at 1.97 Å (4 O), Zn at 2.05 Å (5 O)", "C_Q_MHz": {"r²SCAN": 0.3, "LAK": 0.301, "HSE06": 0.303}, "η": {"r²SCAN": 0.06, "LAK": 0.06, "HSE06": 0.06}}, {"nucleus": "¹⁷O of atom 136", "is": "a hydroxyl's O", "neighbours_(and_how_many_O_each_metal_has)": "Zn at 1.97 Å (4 O), Zn at 2.05 Å (5 O); H at 0.965 Å", "from_the_defect_Å": 0.96, "in_the_perfect_film": "Zn at 1.84 Å (4 O), Ga at 1.91 Å (5 O), In at 2.15 Å (6 O)", "moved_from_there_Å": 2.7, "in_the_perfect_film_in_r²SCAN": {"C_Q_MHz": 4.85, "η": 0.65}, "C_Q_MHz": {"r²SCAN": -6.88, "LAK": -7.25, "HSE06": -6.95}, "η": {"r²SCAN": 0.8, "LAK": 0.73, "HSE06": 0.83}}, {"nucleus": "⁷¹Ga of atom 44", "is": "a metal with a share of the trapped electrons", "neighbours": "O at 1.87, 1.92 and 1.96 Å; nearest metal Zn at 2.35 Å", "from_the_defect_Å": 2.56, "in_the_perfect_film": "O at 1.85, 1.89, 1.90, 1.91 and 2.19 Å; nearest metal Zn at 2.93 Å", "moved_from_there_Å": 0.37, "s_electrons_gained_in_r²SCAN": 0.13, "in_the_perfect_film_in_r²SCAN": {"C_Q_MHz": -8.8, "η": 0.54}, "C_Q_MHz": {"r²SCAN": -21.8, "LAK": -22.8, "HSE06": -22.8}, "η": {"r²SCAN": 0.47, "LAK": 0.45, "HSE06": 0.47}}, {"nucleus": "⁶⁷Zn of atom 67", "is": "a metal with a share of the trapped electrons", "neighbours": "O at 1.96, 2.01 and 2.12 Å; nearest metal Ga at 2.35 Å", "from_the_defect_Å": 2.63, "in_the_perfect_film": "O at 1.84, 1.95, 1.98 and 2.06 Å; nearest metal Ga at 2.93 Å", "moved_from_there_Å": 0.23, "s_electrons_gained_in_r²SCAN": 0.09, "in_the_perfect_film_in_r²SCAN": {"C_Q_MHz": -27.5, "η": 0.73}, "C_Q_MHz": {"r²SCAN": -24.3, "LAK": -25.3, "HSE06": -26.3}, "η": {"r²SCAN": 0.77, "LAK": 0.75, "HSE06": 0.72}}], "other_atoms_within_4_Å": {"columns": "the atom (and its neighbours), its distance from the defect in Å, C_Q in MHz in the perfect film in r²SCAN, the same here in r²SCAN, LAK and HSE06, and η here in r²SCAN", "rows": ["Zn 64 (4 O, was 3 O) 2.28 50.4 9.4 9.8 9.9 0.87", "O 148 (InGa2Zn, was Ga2Zn) 2.32 5.11 2.94 2.84 3.01 0.80", "O 82 (InGaZn) 2.38 4.30 4.14 3.82 4.34 0.49", "Zn 54 (5 O, was 4 O) 2.48 -17.5 17.6 18.0 17.7 0.42", "O 99 (Ga2Zn) 2.57 4.97 4.92 4.67 5.06 0.48", "Ga 26 (4 O) 2.70 -7.4 17.2 17.1 17.8 0.36", "O 157 (GaZn2) 2.98 4.11 3.03 2.90 3.15 0.55", "Zn 58 (4 O) 3.17 16.6 21.8 22.3 22.3 0.58", "O 138 (InZn3) 3.32 -2.14 -2.28 -2.12 -2.48 0.96", "O 95 (InGaZn, was InGaZn2) 3.37 2.37 5.02 4.76 5.19 0.17", "Ga 38 (4 O) 3.50 -15.9 -19.1 -19.0 -19.8 0.23", "In 18 (5 O) 3.59 -261 -212 -209 -223 0.99", "O 100 (In2Ga) 3.59 4.11 5.14 4.76 5.37 0.57", "O 80 (InGa2) 3.62 5.17 5.85 5.57 6.02 0.06", "O 146 (Zn4) 3.71 -2.39 -1.89 -1.80 -1.96 0.88", "O 124 (InZn3) 3.72 3.74 -3.30 -3.10 -3.53 0.90", "Zn 62 (5 O) 3.75 -18.0 -14.9 -15.4 -15.4 0.62", "Zn 60 (4 O) 3.82 24.0 22.3 22.7 22.6 0.69"]}, "run_times": ["r²SCAN ground state, with core levels and field gradients, in VASP, 2 runs (168 to 169 atoms): 577 to 628 s each on 16 vCPUs (AMD EPYC, Intel Xeon).", "LAK ground state, with core levels and field gradients, in VASP (169 atoms): 1,209 s on 16 vCPUs (Intel Xeon).", "HSE06 ground state, with core levels and field gradients, in VASP (169 atoms): 4,022 s on 16 vCPUs (AMD EPYC)."]}